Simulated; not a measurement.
{"formula": "Cu2ZnGeS4", "space_group": "I-4", "property": "relaxed structure and ground state", "method": {"name": "r²SCAN", "program": "VASP 6.6.1", "in_general": "The crystal is relaxed with density functional theory in VASP, a plane-wave PAW code, using r²SCAN, a meta-GGA functional, with spin. DFT starts from a learned potential's guess (PET-MAD or PET-OMat) where that lies near the starting structure, and from the starting structure too where the guess goes far. A few collinear magnetic orders are tried wherever a moment survives, and the relaxation keeps the starting symmetry unless such an order lowers it. All this is at 0 K, for perfectly ordered crystals, without zero-point energy, spin–orbit coupling, a Hubbard U or long-range dispersion forces. VASP gives the energies, forces and stresses, and our own optimiser moves the atoms and the cell, with the stress corrected for the finite cutoff."}, "values": {"volume_Å3_per_atom": 18.55, "density_g_per_cm3": 4.4, "formation_energy_eV_per_atom": -0.569, "cohesive_energy_eV_per_atom": 3.67, "band_gap_eV": 0.98, "least_direct_gap_eV": 0.98, "magnetic_order": "none"}, "structure": {"cell": {"a": 5.309, "c": 10.533}, "sites": [["Cu", "2a", 0, 0, 0], ["Cu", "2c", 0, 0.5, 0.25], ["Zn", "2b", 0, 0, 0.5], ["Ge", "2d", 0, 0.5, 0.75], ["S", "8g", 0.2424, 0.2497, 0.873]], "relaxed_in": "r²SCAN", "starting_structure": "a calculated one from the Materials Cloud three-dimensional crystals database, as copied in the data set Massive Atomic Diversity", "before_relaxation": {"space_group": "I-4", "cell": {"a": 5.267, "c": 10.484}, "sites": [["Cu", "2a", 0, 0, 0], ["Cu", "2c", 0, 0.5, 0.25], ["Zn", "2b", 0, 0, 0.5], ["Ge", "2d", 0, 0.5, 0.75], ["S", "8g", 0.2442, 0.2461, 0.8736]]}}, "notes_on_the_results": {"notes": ["Relaxed Cu₂ZnGeS₄: space group I-4, 8 atoms in the primitive cell, 18.55 Å³ per atom, 4.40 g/cm³", "Neighbours: Cu1 has 4 S at 2.28 Å [CuS₄ tetrahedron]. Cu2 has 4 S at 2.30 Å [CuS₄ tetrahedron]. Zn has 4 S at 2.33 Å [ZnS₄ tetrahedron]. Ge has 4 S at 2.26 Å [GeS₄ tetrahedron]. S has 1 Ge at 2.26 Å, 2 Cu at 2.28 and 2.30 Å and 1 Zn at 2.33 Å. The shortest Cu–Cu distance is 3.74 Å, Cu–Zn 3.74 Å, Cu–Ge 3.74 Å and Zn–Ge 3.74 Å.", "Formation energy: −0.569 eV per atom, from fcc Cu (space group Fm-3m), hcp Zn (space group P6_3/mmc), Ge (space group Fd-3m) and orthorhombic S₈ (space group Fddd).", "Magnetism: no moments survive from a start with parallel spins.", "Band gap (r²SCAN): 0.98 eV, direct, at Γ."]}, "run_times": {"this_calculation": ["VASP, r²SCAN single point, 2 runs (8 atoms): 71 s (32 k-points, spin-polarised, light settings) and 2.0 min (128 k-points) on 4 vCPUs (AMD EPYC).", "The learned potential PET-OMat, finite-difference Hessian to precondition DFT's relaxation, 2 runs (8 atoms): 8 to 9 s each on 4 vCPUs (AMD EPYC).", "VASP, r²SCAN relaxation (8 atoms, 32 k-points, 2 steps): 2.1 min on 4 vCPUs (AMD EPYC).", "VASP, r²SCAN relaxation (8 atoms, 75 k-points, 2 steps): 96 s on 16 vCPUs (AMD EPYC).", "VASP, r²SCAN single point with band energies (8 atoms, 128 k-points, bands at 129 k-points): 2.0 min on 16 vCPUs (Intel Xeon).", "Together these used 80 vCPU-minutes."]}}